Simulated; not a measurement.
{"title": "H₂O breaking the Si–O back bond of (*NH)₂(*O)Si(OH), with a second H₂O as the proton's relay, on amorphous Si₂N₂O with 1.7 NH₂, 3.4 OH and 3.4 NH per nm², at site 1", "sort": "cleavage of a back bond", "process": "chemical etching, by neutral molecules or atoms in a vacuum, with no ions, light or solvent", "equation": "(*NH)₂(*O)Si(OH) + H₂O(g) + H₂O(g) → (*NH)₂Si(OH)₂ + *OH + H₂O(g)", "notation": "A star marks an atom that is bound to the rest of the solid, a dot a dangling bond, and (g) one molecule or atom in the gas.", "surface": "amorphous Si₂N₂O with 1.7 NH₂, 3.4 OH and 3.4 NH per nm². The values are those of this slab's site 1 alone, and a glass's other sites can differ widely, even with the same formula.", "molecules": ["H₂O, water"], "series": [{"series": "A molecule breaks one of a surface atom's bonds (the proton's relay: H₂O; the surface: amorphous Si₂N₂O with 1.7 NH₂, 3.4 OH and 3.4 NH per nm²; the site: 1; the bond: to *O (a back bond); the atom's end groups: (OH); the atom's bonds to the solid: 3)", "what_changes": "the etchant", "here": "H₂O"}, {"series": "A molecule breaks one of a surface atom's bonds (the etchant: H₂O; the surface: amorphous Si₂N₂O with 1.7 NH₂, 3.4 OH and 3.4 NH per nm²; the site: 1; the bond: to *O (a back bond); the atom's end groups: (OH); the atom's bonds to the solid: 3)", "what_changes": "the proton's relay", "here": "H₂O"}, {"series": "A molecule breaks one of a surface atom's bonds (the etchant: H₂O; the proton's relay: H₂O; the surface: amorphous Si₂N₂O with 1.7 NH₂, 3.4 OH and 3.4 NH per nm²; the site: 1; the atom's end groups: (OH); the atom's bonds to the solid: 3; the kind of bond: one to the solid)", "what_changes": "the bond", "here": "to *O (a back bond)"}, {"series": "A molecule breaks one of a surface atom's bonds (the etchant: H₂O; the proton's relay: H₂O; the atom's end groups: (OH); the atom's bonds to the solid: 3; the kind of bond: one to the solid)", "what_changes": "the surface and its site, and where an atom has unlike bonds the one that breaks", "here": "amorphous Si₂N₂O with 1.7 NH₂, 3.4 OH and 3.4 NH per nm²; site 1; (*NH)₂(*O)Si(OH); bond to *O (a back bond)"}, {"series": "A molecule breaks one of a surface atom's bonds (the etchant: H₂O; the proton's relay: H₂O; the surface: amorphous Si₂N₂O with 1.7 NH₂, 3.4 OH and 3.4 NH per nm²; the site: 1; the atom's end groups at first: (OH); the kind of bond: one to the solid; the earlier steps' gas: H₂O)", "what_changes": "the number of earlier steps on that atom, and where an atom has unlike bonds the one that breaks", "here": "0, (*NH)₂(*O)Si(OH), bond to *O (a back bond)"}], "method": {"slab": "The slab was cut from a glass that learned NEP potentials quenched from the melt, and that r²SCAN+rVV10 relaxed to zero stress. Its lower part is held, and the cut bonds there are capped with H. The learned PET-MAD-S 1.6 annealed both the glass and the slab's top, and r²SCAN+rVV10 then chose among several forms. For this record DFT relaxed all but the 43 held atoms of the slab's 115 (Si₃₅N₃₈H₂₄O₁₈), in a periodic cell of 10.92 by 10.79 Å at 90° (1.18 nm²) that is 27.5 Å high. The cell's sides and the held atoms' places were set beforehand, with our DFT code, another plane-wave PAW code.", "dft": "Plane-wave PAW DFT in VASP 6.6.1, with a cutoff of 500 eV, the Γ point alone, Gaussian smearing of 0.01 eV and a dipole correction. Each gas is one molecule in a box, at the same cutoff. The PAW datasets are VASP's H_GW, N_GW_new, O_GW_new and Si, whose projectors are applied in real space on slabs. Structures were converged on r²SCAN+rVV10's own forces, to 0.03 eV/Å unless a doubt says otherwise, by our optimiser, in which a learned potential only chooses the next point. Each energy is then a single point from a fresh start, with its total moment held at a whole number. Where a closed shell on a slab had orbitals that polarise easily, or a narrow gap, a start with opposed moments was tried too, and a triplet if that won, if the gap was narrow or, in r²SCAN+rVV10, if one atom had filled and empty levels close together. A molecule with a small gap was tried at other total moments. Other methods began from r²SCAN+rVV10's moments, and on a slab kept an open shell's total. The lowest state is given, and that search can miss a lower one. The values in HSE06-D3(BJ), rev-vdW-DF2 and RPBE are such single points on r²SCAN+rVV10's structures, and not those methods' own minima or saddles. RPBE has no dispersion term, so can put a state that dispersion binds, as it does a large adsorbed molecule, far too high. Short launches in RPBE start each run, seed its spins, and print the charges of r²SCAN+rVV10's orbitals, which they then hold still. Their energies and forces, of which VASP can warn, aren't used. HSE06's exact exchange is on VASP's coarser grid (PRECFOCK = Fast), which by an estimate puts about 1% of such cases off by 0.02 to 0.05 eV, or over 10% of a small value.", "search": "Paths were searched with the potential PET-MAD (PET-MAD-S 1.6, learned from r²SCAN without spin), with D3(BJ) added. From 1 choice of reacting atoms it relaxed 179 poses with the bonds half made, tried to climb from 27 of them to saddles, and drove the bonds from 16 other starts, and found 30 paths, repeats included. 6 of the lowest paths were then tried in DFT. The record gives one that runs downhill from the gas if there is one, and otherwise the lowest, preferring those without side reactions. Each saddle has a negative curvature in DFT, and was followed down on both sides. A lower path, or another reaction altogether, may exist. Any barrier between the gas and the path's start wasn't searched for in DFT. Beside those counts, a second search from 40 new starts, with another learned potential, offered DFT one further path. The lowest product was also sought by a second search, from new starts. Adsorbed forms were then sought again, by 236 relaxations on PET-MAD, this time also keeping those in which a proton passes to a base. DFT relaxed none of the new forms. DFT also relaxed an adsorbed form that an earlier search had met on this surface, for this step or another. That gave the adsorbed complex, in which one gas lies 6.6 Å from the nearest of the surface's reacting atoms.", "zero_point_terms": "They are harmonic, from the vibrations of 15 atoms at and around the reacting bonds, with all the others held. DFT's are from central differences of 0.03 Å, which soften the turning of an X–H, so that a free H₂'s or HF's reads up to about 200i cm⁻¹. "}, "known_errors": ["Where 17 saddles from the same search were set against experiments, mostly for small molecules on silicon and metals, r²SCAN+rVV10's energy from the gas was off by 0.38 eV on average (70% of their mean size), and too low in 16. Against seven measured activation energies of eliminations from silanes, halodisilanes and germanes in the gas, r²SCAN+rVV10 with zero-point terms was off by 0.18 eV on average (8%), and missed our mark on the changes between like reactions (0.28 eV off, or about 100% of their mean size). On those molecules ωB97M-V (7%) and CCSD(T) (5%) met our marks. The highest step of one atom's removal didn't predict the measured activation energies of eight whole etches of Si and SiO₂, and missed our mark. Three of those, all by halogens or their atoms, had a stage for which no path to a stable product was found, and the other five were off by 0.8 eV on average (about 80%). These checks, and any counts of repeated searches, are from calculations in our DFT code, another code. The quickest 26 of 28 steps that were searched afresh in both codes had the same sort of outcome, though in one a search found only a part of the path. Their r²SCAN+rVV10 barriers and other energies differed by a mean 0.018 eV (under 2%), and by at most 0.05 eV but for two reaction energies (0.13 and 0.28 eV), whose searches probably found different products. The other 2 weren't compared.", "In a random 44 steps with a whole barrier, a harder search from another seed moved that by a mean 0.04 eV (3%), and lowered no highest saddle by over 0.05 eV, but in two it found only a barrier 0.3 or 0.5 eV (5 or 48%) higher. Of eight with a partial or stray path, it lowered one by 1.05 eV (75% of those barriers' mean). Of 11 with no barrier, it gave a saddle in one. ", "Energies are electronic ones, extrapolated to no smearing, with no zero-point, thermal or entropy terms and no spin–orbit coupling. They hold for this slab and coverage, and the slab's size wasn't varied for this case.", "A lower adsorbed form may still lie nearby. "], "doubts": ["This is one patch of 1.2 nm² of one glass, whose sites differ from each other and from other patches'. Its top has tetrahedra that share an edge, which may be unusually reactive."], "reacting_bonds": {"mechanism_searched": "The reacting Si atom gains OH, and the O atom from which it parts gains H. The proton goes by way of a second H₂O, which takes it and gives up one of its own.", "site_and_mechanism": "by a relay", "bonds_to_form": ["Si82–O116", "O119–H117", "O69–H120"], "bonds_to_break": ["O116–H117", "O119–H120", "Si82–O69"]}, "outcome": "One saddle was found on the path.", "values": [{"quantity": "barrier"}, {"quantity": "saddle's energy from the gas"}, {"quantity": "reverse barrier"}, {"quantity": "adsorption energy", "definition": "The energy of the adsorbed complex less that of the reactants apart. It's negative where the gas binds, before it reacts. Only places near the reacting sites were searched.", "eV": {"r²SCAN+rVV10": -1.48, "HSE06-D3(BJ)": -1.41, "rev-vdW-DF2": -1.39, "RPBE": -0.65}, "agreement": "The slab's 3 methods with dispersion agree on the sign, and span 0.09 eV, or 6% of r²SCAN+rVV10's value. RPBE, without dispersion, has the same sign as r²SCAN+rVV10.", "zero_point_term_to_add_eV": {"r²SCAN+rVV10": 0.22}}, {"quantity": "reaction energy", "definition": "The energy of the products apart less that of the reactants apart. It's negative where the step releases energy. The surface after was relaxed from this path's end, and may not be in its lowest form.", "eV": {"r²SCAN+rVV10": -0.48, "HSE06-D3(BJ)": -0.37, "rev-vdW-DF2": -0.39, "RPBE": -0.11}, "agreement": "The slab's 3 methods with dispersion agree on the sign, and span 0.11 eV, or 23% of r²SCAN+rVV10's value. RPBE, without dispersion, has the same sign as r²SCAN+rVV10.", "zero_point_term_to_add_eV": {"r²SCAN+rVV10": 0.08}}, {"quantity": "reaction energy before anything leaves", "definition": "The energy of the path's end less that of the reactants apart.", "eV": {"r²SCAN+rVV10": -1.11, "HSE06-D3(BJ)": -0.91, "rev-vdW-DF2": -0.94, "RPBE": -0.22}, "agreement": "The slab's 3 methods with dispersion agree on the sign, and span 0.20 eV, or 18% of r²SCAN+rVV10's value. RPBE, without dispersion, has the same sign as r²SCAN+rVV10.", "zero_point_term_to_add_eV": {"r²SCAN+rVV10": 0.17}}, {"quantity": "desorption energy of what leaves", "definition": "The energy of the products apart less that of the path's end. It includes the surface's relaxation afterwards, and no barrier to it was searched for.", "eV": {"r²SCAN+rVV10": 0.63, "HSE06-D3(BJ)": 0.54, "rev-vdW-DF2": 0.55, "RPBE": 0.11}, "agreement": "The slab's 3 methods with dispersion agree on the sign, and span 0.09 eV, or 14% of r²SCAN+rVV10's value. RPBE, without dispersion, has the same sign as r²SCAN+rVV10.", "zero_point_term_to_add_eV": {"r²SCAN+rVV10": -0.09}}], "notes": ["A separate search over sites and conformers found no product of this equation alone that lies more than 0.05 eV below this path's."], "states": {"about": "All of these are r²SCAN+rVV10's, unless a key names another method. An atom's number is its place in the cell, and a bonded neighbour is any atom within about 1.3 times the sum of the covalent radii, which at a saddle can be a mere contact. Energies count from the surface before the step, with any arriving gas far away. An imaginary wavenumber is from DFT's curvature along a direction that the optimiser's model gave, so its size is roughly a lower limit. Stiff vibrations are the harmonic ones above 1300 cm⁻¹, of the atoms around the reacting bonds alone. A slab's gap and edges are those of the whole thin slab at its k-points, surface states and underside included, so they aren't the material's own. Where a molecule has no bound empty level, its LUMO is a state of its box. The dipole is the whole cell's, and is positive where its positive end is on top. Bader's charges are from VASP's smooth valence density, in basins that critic2 found, and in tests lay up to 0.23 e from those of our DFT code (about 6% of Si's, and 10% of H's). ", "in_order": [{"state": "the surface before the step", "is": "a minimum", "lengths_Å": {"Si82–O69": 1.66}, "stiff_vibrations_per_cm": [3525, 3576, 3582], "bonded_neighbours_Å": {"O69": "Si64 1.61, Si82 1.66", "Si82": "O111 1.62, O69 1.66, N85 1.70, N81 1.73"}, "bader_charges_e": {"O69": -1.64, "Si82": 3.17}, "gap_eV": {"r²SCAN+rVV10": 4.44, "HSE06-D3(BJ)": 5.19}, "band_edges_from_the_vacuum_eV": {"r²SCAN+rVV10": {"highest_filled": -5.58, "lowest_empty": -1.15}, "HSE06-D3(BJ)": {"highest_filled": -6.25, "lowest_empty": -1.06}}, "dipole_e_Å": -0.11, "angles_deg": {"Si82–O69–Si64": 122}}, {"state": "the first arriving gas", "is": "a molecule of H₂O", "lengths_Å": {"O116–H117": 0.96}, "stiff_vibrations_per_cm": [1629, 3778, 3882], "bonded_neighbours_Å": {"O116": "H117 0.96, H118 0.96", "H117": "O116 0.96"}, "bader_charges_e": {"O116": -1.25, "H117": 0.62}, "homo_lumo_gap_eV": {"r²SCAN+rVV10": 7.19, "HSE06-D3(BJ)": 7.95}}, {"state": "the second arriving gas", "is": "a molecule of H₂O", "lengths_Å": {"O119–H120": 0.96}, "stiff_vibrations_per_cm": [1629, 3778, 3882], "bonded_neighbours_Å": {"O119": "H120 0.96, H121 0.96", "H120": "O119 0.96"}, "bader_charges_e": {"O119": -1.25, "H120": 0.62}, "homo_lumo_gap_eV": {"r²SCAN+rVV10": 7.19, "HSE06-D3(BJ)": 7.95}}, {"state": "the adsorbed complex", "is": "a minimum off the path, the lowest that was found with the gas whole, which may lie at another site", "energy_eV": -1.48, "lengths_Å": {"O119–H117": 3.51, "O116–H117": 0.98, "O119–H120": 0.97, "O119–H110": 1.62, "H117–O109": 1.76}, "bonded_neighbours_Å": {"O109": "H110 1.00, Si80 1.62", "H110": "O109 1.00", "O116": "H118 0.96, H117 0.98", "H117": "O116 0.98", "O119": "H120 0.97, H121 0.99", "H120": "O119 0.97"}, "bader_charges_e": {"O109": -1.53, "H110": 0.71, "O116": -1.29, "H117": 0.68, "O119": -1.33, "H120": 0.68, "sum over the atoms from the gas": 0.02}, "gap_eV": {"r²SCAN+rVV10": 4.41, "HSE06-D3(BJ)": 5.1}, "dipole_e_Å": 0.05}, {"state": "the path's start", "is": "a minimum", "energy_eV": -1.16, "lengths_Å": {"Si82–O116": 3.63, "O119–H117": 1.77, "O69–H120": 6.01, "O116–H117": 0.98, "O119–H120": 0.97, "Si82–O69": 1.66}}, {"state": "the saddle", "is": "a saddle", "energy_eV": 0.79, "lengths_Å": {"Si82–O116": 1.72, "O119–H117": 1.11, "O69–H120": 1.75, "O116–H117": 1.32, "O119–H120": 1.02, "Si82–O69": 2.17}, "angles_deg": {"H117–O116–Si82": 106, "O69–Si82–O116": 81, "O116–H117–O119": 157, "H120–O119–H117": 96, "O119–H120–O69": 141, "Si82–O69–H120": 92}, "imaginary_wavenumber_per_cm": 252, "bonded_neighbours_Å": {"O69": "Si64 1.60, Si82 2.17", "Si82": "N81 1.72, N85 1.72, O111 1.72, O116 1.72, O69 2.17", "O116": "H118 0.97, Si82 1.72", "H117": "O119 1.11", "O119": "H121 1.01, H120 1.02, H117 1.11", "H120": "O119 1.02"}, "bader_charges_e": {"O69": -1.56, "Si82": 3.15, "O116": -1.43, "H117": 0.67, "O119": -1.36, "H120": 0.7}, "gap_eV": {"r²SCAN+rVV10": 4.13, "HSE06-D3(BJ)": 4.8}, "dipole_e_Å": 0.14}, {"state": "the path's end", "is": "a minimum", "energy_eV": -1.11, "lengths_Å": {"Si82–O116": 1.64, "O119–H117": 0.97, "O69–H120": 0.99, "O116–H117": 2.19, "O119–H120": 3.03, "Si82–O69": 3.38}, "stiff_vibrations_per_cm": [1623, 3064, 3454, 3530, 3593, 3632, 3726, 3798], "bonded_neighbours_Å": {"O69": "H120 0.99, Si64 1.59", "Si82": "O111 1.63, O116 1.64, N81 1.71, N85 1.74", "O116": "H118 0.97, Si82 1.64", "H117": "O119 0.97", "O119": "H117 0.97, H121 0.97", "H120": "O69 0.99"}, "bader_charges_e": {"O69": -1.54, "Si82": 3.16, "O116": -1.48, "H117": 0.63, "O119": -1.31, "H120": 0.69}, "gap_eV": {"r²SCAN+rVV10": 4.32, "HSE06-D3(BJ)": 5.08}, "dipole_e_Å": -0.24}, {"state": "the surface after the step", "is": "a minimum", "lengths_Å": {"Si82–O116": 1.62, "O69–H120": 0.99, "Si82–O69": 3.42}, "stiff_vibrations_per_cm": [3070, 3467, 3533, 3697, 3776], "bonded_neighbours_Å": {"O69": "H120 0.99, Si64 1.59", "Si82": "O116 1.62, O111 1.63, N81 1.71, N85 1.75", "O116": "H118 0.97, Si82 1.62", "H120": "O69 0.99"}, "bader_charges_e": {"O69": -1.52, "Si82": 3.16, "O116": -1.47, "H120": 0.67}, "gap_eV": {"r²SCAN+rVV10": 4.39, "HSE06-D3(BJ)": 5.18}, "band_edges_from_the_vacuum_eV": {"r²SCAN+rVV10": {"highest_filled": -5.93, "lowest_empty": -1.54}, "HSE06-D3(BJ)": {"highest_filled": -6.61, "lowest_empty": -1.43}}, "dipole_e_Å": -0.32}, {"state": "the leaving gas", "is": "a molecule of H₂O", "lengths_Å": {"O119–H117": 0.96}, "stiff_vibrations_per_cm": [1628, 3780, 3884], "bonded_neighbours_Å": {"H117": "O119 0.96", "O119": "H121 0.96, H117 0.96"}, "bader_charges_e": {"H117": 0.61, "O119": -1.21}, "homo_lumo_gap_eV": {"r²SCAN+rVV10": 7.19, "HSE06-D3(BJ)": 7.95}}]}, "structures": {"about": "Positions in Å of the reacting groups and the atoms that hold them, with the vacuum along +z. The minima and saddles are r²SCAN+rVV10's. The slab is periodic in its plane, so two bonded atoms may be printed a cell apart.", "the path's start": "Si64 3.68 3.37 13.61; O69 3.16 4.81 14.11; N81 0.58 4.56 15.15; Si82 2.22 5.00 15.46; N85 2.32 6.66 15.80; O111 2.77 4.12 16.72; O116 5.42 5.07 17.18; H117 5.78 5.81 17.71; H118 4.46 5.04 17.31; O119 7.02 6.93 18.32; H120 6.96 7.72 17.76; H121 7.64 6.37 17.80", "the saddle": "Si64 3.68 3.44 13.71; O69 3.28 4.83 14.40; N81 0.56 4.49 15.15; Si82 1.90 5.04 16.07; N85 2.30 6.70 15.89; O111 1.14 5.07 17.61; O116 3.07 4.01 16.81; H117 4.21 4.66 16.73; H118 2.74 3.86 17.71; O119 4.94 5.40 16.34; H120 4.63 5.35 15.37; H121 5.94 5.27 16.49", "the path's end": "Si64 3.69 3.46 13.60; O69 3.45 5.02 13.77; N81 0.32 4.52 15.26; Si82 1.38 5.14 16.44; N85 2.26 6.43 15.68; O111 0.65 5.65 17.81; O116 2.44 4.02 17.00; H117 4.35 5.07 17.21; H118 2.86 3.41 16.37; O119 4.86 5.86 16.98; H120 3.07 5.49 14.56; H121 5.80 5.66 17.11"}, "run_times": ["search for the lowest product with the learned potential PET-MAD and D3(BJ), 2 runs (118 to 121 atoms): 346 to 534 s each on 16 vCPUs (AMD EPYC, Intel Xeon).", "search for the step's paths with the learned potential PET-MAD and D3(BJ) (121 atoms): 4,902 s on 16 vCPUs (AMD EPYC).", "starts for a second search with the learned potential PET-MAD and D3(BJ) (121 atoms): 509 s on 8 vCPUs (AMD EPYC).", "searches for saddles and their ends with a learned potential, and not DFT (121 atoms): 84 s on one shared H100.", "single points on a second search's paths with the learned potential PET-MAD and D3(BJ) (121 atoms): 147 s on 4 vCPUs (AMD EPYC).", "r²SCAN+rVV10 relaxation in VASP, with the learned potential PET-MAD choosing the steps, 14 runs (115 to 121 atoms): 223 to 679 s each on 32 vCPUs (AMD EPYC, Intel Xeon).", "r²SCAN+rVV10 single point in VASP, after a rough start in RPBE, 17 runs (115 to 121 atoms): 187 to 268 s each on 32 vCPUs (AMD EPYC, Intel Xeon).", "r²SCAN+rVV10 relaxation of a molecule in VASP, with the learned potential PET-MAD choosing the steps, 2 runs (3 atoms): 79 to 92 s each on 8 vCPUs (AMD EPYC, Intel Xeon).", "r²SCAN+rVV10 single point of a molecule in VASP, after a rough start in RPBE, 2 runs (3 atoms): 73 to 91 s each on 8 vCPUs (AMD EPYC, Intel Xeon).", "r²SCAN+rVV10 search for saddles and their ends in VASP, with the learned potential PET-MAD choosing the steps (121 atoms): 6,563 s on 32 vCPUs (AMD EPYC).", "first guesses at the step's saddles with the learned potential PET-MAD and D3(BJ) (118 atoms): 315 s on 16 vCPUs (AMD EPYC).", "relaxations with a learned potential, and not DFT (118 atoms): 81 s on one shared H100.", "checks of the proposed structures with the learned potential PET-MAD and D3(BJ) (118 atoms): 26 s on 8 vCPUs (AMD EPYC).", "rev-vdW-DF2 single point of a molecule in VASP, after a rough start in RPBE, 2 runs (3 atoms): 38 to 47 s each on 8 vCPUs (AMD EPYC, Intel Xeon).", "RPBE single point of a molecule in VASP, after a rough start in RPBE, 2 runs (3 atoms): 19 s each on 8 vCPUs (AMD EPYC, Intel Xeon).", "HSE06-D3(BJ) single point of a molecule in VASP, after a rough start in RPBE, 2 runs (3 atoms): 25 to 39 s each on 8 vCPUs (AMD EPYC, Intel Xeon).", "rev-vdW-DF2 single point in VASP, after a rough start in RPBE, 5 runs (115 to 121 atoms): 135 to 269 s each on 16 vCPUs (AMD EPYC).", "RPBE single point in VASP, after a rough start in RPBE, 5 runs (115 to 121 atoms): 119 to 149 s each on 16 vCPUs (AMD EPYC, Intel Xeon).", "HSE06-D3(BJ) single point in VASP, after a rough start in RPBE, 5 runs (115 to 121 atoms): 231 to 325 s each on 32 vCPUs (AMD EPYC, Intel Xeon).", "r²SCAN+rVV10 force constants by finite differences in VASP, 5 runs (115 to 121 atoms): 3,333 to 13,251 s each on 32 vCPUs (AMD EPYC, Intel Xeon).", "r²SCAN+rVV10 force constants by finite differences in VASP, 2 runs (3 atoms): 425 to 434 s each on 8 vCPUs (AMD EPYC, Intel Xeon).", "search for adsorbed complexes with the learned potential PET-MAD and D3(BJ), 2 runs (121 atoms): 837 to 980 s each on 16 vCPUs (AMD EPYC)."]}